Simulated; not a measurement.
{"formula": "NbC", "space_group": "Fm-3m", "property": "the elastic constants, and the bulk, shear and Young's moduli", "method": {"name": "small strains, starting from the crystal as relaxed in LAK", "program": "VASP 6.6.1", "run_in": "LAK", "as_run": ["VASP strained the relaxed crystal, in LAK."], "in_general": "The cell is strained slightly along each independent direction, its atoms are relaxed, and the elastic constants are read from the stresses, in the ground state's own method and magnetic order. The moduli are Hill's means for a dense polycrystal at 0 K. They say how a perfect crystal gives at first, and nothing of when it yields or breaks. Our DFT code, VASP or ABINIT gives the forces and stresses, and our own scripts fit the constants to them. Outside our DFT code they also relax the atoms, and they correct VASP's stress for its cutoff."}, "notes": ["VASP strained the relaxed crystal, in LAK."], "structure": {"cell": {"a": 4.51}, "sites": [["Nb", "4a", 0, 0, 0], ["C", "4b", 0.5, 0.5, 0.5]], "relaxed_in": "LAK", "starting_structure": "a measured one from the Crystallography Open Database"}, "values": {"bulk_modulus_in_GPa": 301, "shear_modulus_in_GPa": 211, "Young's_modulus_in_GPa": 513}, "notes_on_the_results": {"notes": ["Elastic constants in GPa (atoms relaxed under strains of about 2%): C₁₁ = 653, C₁₂ = 125, C₄₄ = 182.", "A polycrystal, by Hill's mean: bulk modulus 301 GPa, shear modulus 211 GPa, Young's modulus 513 GPa, Poisson's ratio 0.22."]}, "run_times": {"this_calculation": ["The learned potential PET-OMat, finite-difference Hessian to precondition DFT's relaxation, 2 runs (2 atoms): 1 s each on 4 vCPUs (AMD EPYC).", "VASP, LAK relaxation in a fixed cell for the elastic constants, 2 runs (2 atoms, 26×26×26 k-mesh, 1 step): 2.5 to 2.9 min each on 16 vCPUs (Intel Xeon).", "Together these used 86 vCPU-minutes."]}}